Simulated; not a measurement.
{"formula": "Cs3GeSe3", "space_group": "C2/m", "property": "electric field gradients and quadrupole couplings", "method": {"name": "r²SCAN+rVV10", "program": "dft", "known_error": "In our tests on 74 crystals, 83 quadrupole couplings of various elements lay typically 10% from the measured ones, and within 25% four times in five, though small ones can be far off."}, "notes": ["The gradients are for atoms at rest. Vzz is the tensor's principal value of largest size. A coupling is the size of eQVzz/h, for the isotope's tabulated quadrupole moment Q (Stone, IAEA, INDC(NDS)-0833, 2021). A site's number counts its element's sites in the structure's order.", "The remaining notes are on the crystal's structure and ground state.", "The gap in r²SCAN+rVV10 is typically 20 to 30% too narrow, by our tests."], "caution": "Some of these results are doubtful; see the notes after them.", "values": {"sites": {"Cs1": {"Vzz_1e21_V_per_m2": -9.99, "asymmetry": 0.98, "isotope": "133Cs", "quadrupole_coupling_size_MHz": 0.828, "highest_NQR_line_MHz": 0.159}, "Cs2": {"Vzz_1e21_V_per_m2": -7.76, "asymmetry": 0.37, "Vzz_axis": "towards a neighbouring Se", "isotope": "133Cs", "quadrupole_coupling_size_MHz": 0.644, "highest_NQR_line_MHz": 0.136}, "Cs3": {"Vzz_1e21_V_per_m2": -7.11, "asymmetry": 0.92, "Vzz_axis": "towards a neighbouring Se", "isotope": "133Cs", "quadrupole_coupling_size_MHz": 0.59, "highest_NQR_line_MHz": 0.115}, "Ge": {"Vzz_1e21_V_per_m2": -2.97, "asymmetry": 0.01, "isotope": "73Ge", "quadrupole_coupling_size_MHz": 14.1, "highest_NQR_line_MHz": 2.35}, "Se1": {"Vzz_1e21_V_per_m2": 34.9, "asymmetry": 0.07}, "Se2": {"Vzz_1e21_V_per_m2": 33.7, "asymmetry": 0.07}}}, "structure": {"cell": {"a": 9.63, "b": 13.804, "c": 8.866, "beta": 115.12}, "sites": [["Cs", "4e", 0.25, 0.25, 0], ["Cs", "4h", 0, 0.1678, 0.5], ["Cs", "4i", 0.2759, 0, 0.3178], ["Ge", "4i", 0.3902, 0, 0.855], ["Se", "4i", 0.1475, 0, 0.8662], ["Se", "8j", 0.0916, 0.3597, 0.2907]], "relaxed_in": "r²SCAN+rVV10", "starting_structure": "a guess, made by putting other elements into another crystal's structure, and relaxing or resizing it with learned potentials"}, "ground_state": {"method": "r²SCAN+rVV10", "program": "dft", "energy_above_hull_meV_per_atom": 0, "magnetic_order": "none"}, "notes_on_the_results": {"notes": ["Where the asymmetry is near 1, Vzz's sign and axis say little."]}, "run_times": {"this_property": ["r²SCAN+rVV10 single point with electric field gradients (14 atoms, 84 k-points): 10 s on 16 vCPUs (AMD EPYC)."]}}